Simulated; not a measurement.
{"property": "hyperfine couplings of a paramagnetic defect, as ESR and ENDOR would see them", "host": "diamond", "formula": "C", "defect": "Ag on a site of C", "symbol": "Ag_C", "charge": -1, "spin_S": "1", "method": "Every coupling is calculated by DFT, and not measured, in the plane-wave PAW program VASP 6.6.1 (a patched build), with the tensors as in Szász, Hornos, Marsman and Gali (Phys. Rev. B 88, 075202). Each is under its method's name: the screened hybrid HSE06; DD-PBE0, an unscreened hybrid with a share of 1/ε∞ = 0.173 of exact exchange (with ε∞ from r²SCAN in our DFT code); the meta-GGA r²SCAN; or the GGA PBEsol. With less exact exchange a trapped carrier tends to spread further. The cell has 216 sites, on r²SCAN's lattice from our DFT code, with the Γ point alone, a cutoff of 400 eV and the PAW files Ag_sv_GW and C. The starting structure and the spin came from an earlier search over sites, shapes and spins, in r²SCAN and HSE06 in our DFT code. HSE06 relaxed it at that spin, aiming at forces under 0.05 eV/Å. Each method was then made self-consistent at that one structure and spin, from HSE06's orbitals. The contact term includes VASP's perturbative term for the core's polarisation at Ag and C, which VASP finds with a GGA's potential in every method. No zero-field splitting is given, since this method can't give one for spins on heavier atoms or on separate anions. The calculation is scalar-relativistic, with no spin–orbit coupling, and so has no g shift and no orbital term. It has no vibrations either. Nuclear spins, moments and abundances are from EasySpin's table, after Stone (IAEA INDC(NDS)-0658 and 0650).", "lab_check": "For transition-metal guests' own nuclei, the method missed its check against 28 measured couplings: HSE06's median error in a coupling's size was 39%, with 8 within 30%. DD-PBE0's was 39%, r²SCAN's 51% and PBEsol's 48%. Even the 16 d³ and d⁵ ions of V to Fe, which have little orbital moment, were all too small in size in HSE06, by 30 to 57%. The 5 d⁷ and d⁸ ions of Co, Ni and Cu, whose orbital term is left out, were all too large, by 15 to 216%. For nuclei other than transition-metal guests' own, the method passed its check against 73 measured couplings of 45 centres: HSE06's median error in a coupling's size was 7%, with 65 within 30%. DD-PBE0's was 7%, r²SCAN's 10% and PBEsol's 19%. HSE06's median error in 16 measured quadrupole couplings' sizes was 8%, and 58 of 71 centres had the point group of their source's model. Signs weren't checked, and many of the measured values were read from abstracts or from others' tables. Another 8 measured centres have no finished calculation.", "known_error": "In tests in HSE06 on a few centres, the largest coupling of the atom with the most spin changed by up to 7% in a cell twice as large (5 centres, in SiC, AlN, Si₃N₄ and HfO₂), by up to 3% with a higher cutoff and finer grids (9 centres), and by under 1% when relaxed further (10). In the first two of those tests, weaker couplings changed by up to 11% and 6%. All of those were at the Γ point. For five more centres in smaller cells of InGaZnO₄, In₂O₃ and ZnO, three of them at a mean-value point, the higher cutoff and finer grids changed none by over 4%. In narrower gaps the spin reaches further, and the errors are larger: for Se⁺ in Si, in PBEsol, 512 sites on a mesh changed the nearest Si's coupling by about 20%, and a weaker one by over a factor of two. Each PAW file was tested on a few small radicals or free ions, against all-electron X2C in PySCF in the same functional, with the coupling's operator by our own code. Each isotope below has VASP's error in a for the worst test with s-like spin, and for the worst with pure p or d spin, whose a comes from polarisation alone, where there was such a test. Those errors are percentages of the all-electron HSE06 value, and a positive one lies on the side away from zero. With p or d spin, much of r²SCAN's and PBEsol's difference from HSE06 in a is this error in the core's treatment, so b and the atoms' spins compare the functionals more fairly. The field gradients weren't tested in that way. Quadrupole couplings of B, Zn, Ga, Ge and In may be somewhat off. Searching 47 defects again, with three times the random moves, found a state that was over 0.1 eV lower at 5 of their 154 stable charges (3%), all in oxides.", "definitions": "Couplings are for H = S·A·I, with the state's whole spin S, and include the sign of the isotope's magnetic moment. The isotropic part a is the contact term. The axial part b is half of the dipolar principal value of largest size, so an axial tensor has a + 2b along its axis and a − b across it. At g = 2, 28.0 MHz splits a line by 1 mT. Vzz is the electric field gradient's principal value of largest size, and η is |Vxx − Vyy|/|Vzz|. In the methods other than HSE06, b and Vzz are from the principal values whose axes lie nearest to HSE06's. An atom's spin is the net spin, in electrons, of all the space that is nearer to it than to any other atom, so a vacancy's is shared among its neighbours. The parts by angular momentum are those within its PAW sphere, which misses much of a diffuse orbital and can take in some of a neighbour's. Places are in Å from the defect's middle. They and the axes are in the Cartesian frame of the primitive cell below. A small v is a vacancy.", "notes": ["Another state, with Sz = 0, was relaxed too, and in HSE06 lies 0.03 eV above this one. That one has opposed spins, and so is a mixture of spin states, whose own energies usually lie further apart.", "Spin lies in the d shell of Ag. Except in high-spin d⁵ and octahedral d³, the missing orbital term can change its couplings by up to a factor of three, or even their sign.", "A list of an atom's neighbours stops at twelve, so more can lie within its range of lengths."], "structure_in_HSE06": {"in_words": "One Ag lies on a 4-fold site of C, with 12 C at 1.89 to 2.57 Å.", "atoms_as_element_x_y_z_spin": ["Ag 0.00 0.00 0.00 0.40", "C 1.09 -1.09 -1.09 0.01", "C -1.13 1.13 -1.02 0.35", "C -1.13 -1.02 1.13 0.35", "C 1.02 1.13 1.13 0.35"]}, "spin_on_all_atoms_by_element": {"HSE06": {"Ag": 0.41, "C": 1.59}, "DD-PBE0": {"Ag": 0.4, "C": 1.6}, "r²SCAN": {"Ag": 0.39, "C": 1.61}, "PBEsol": {"Ag": 0.4, "C": 1.6}}, "isotopes": {"¹⁰⁷Ag": {"I": "1/2", "γ/2π_MHz/T": -1.731, "natural_abundance_percent": 51.839, "tests_on_radicals": {"with pure d spin": {"all_electron_a_in_HSE06_MHz": 108, "VASP's_error_percent": {"HSE06": 2}}, "with s-like spin": {"all_electron_a_in_HSE06_MHz": -1759, "VASP's_error_percent": {"HSE06": 1, "r²SCAN": 1, "PBEsol": 0}}, "VASP's_error_in_b_in_HSE06_percent": 1}}, "¹³C": {"I": "1/2", "γ/2π_MHz/T": 10.708, "natural_abundance_percent": 1.07, "tests_on_radicals": {"with s-like spin": {"all_electron_a_in_HSE06_MHz": 288, "VASP's_error_percent": {"HSE06": 1, "r²SCAN": 9, "PBEsol": 5}}, "with pure p spin": {"all_electron_a_in_HSE06_MHz": 83.2, "VASP's_error_percent": {"HSE06": 5, "r²SCAN": 40, "PBEsol": 19}}, "VASP's_error_in_b_in_HSE06_percent": 3}}}, "about_the_shells": "No symmetry was imposed on the runs. The approximate point group has those of the crystal's operations that keep the nearby atoms within 0.07 Å (0.2 Å in a flexible network, if its bonds match), and the main spins and their couplings within 15%, in HSE06 or on a mesh if one was run. Spins and tensors are averaged over it, since the supercell and its k-point often have less symmetry than the defect. Where they split like nuclei by more than that, the group found is too low. A shell is the nuclei of one element that lie about as far from the defect's middle and whose principal values match within about 5% of the largest, by symmetry or by chance. Its values are their mean, and its place, neighbours and axis are those of one of them. Only the defect's own atoms, those with the most spin and the most strongly coupled are given, and none that lies nearly as close to the defect's image in the next cell. The values are for one frozen structure, whose spin can be gathered on fewer atoms than ESR finds. A real centre that hops or tunnels between like distortions shows their average, and one on another of the host's sites may differ.", "approximate_point_group": "C3v", "shells": [{"nucleus": "¹⁰⁷Ag", "count": 1, "role": "the defect's own and the one with the most spin in HSE06", "place_Å": "0.00 0.00 0.00", "neighbours": "12 C at 1.89 to 2.57 Å", "spin_on_each_atom": {"HSE06": 0.405, "DD-PBE0": 0.404, "r²SCAN": 0.389, "PBEsol": 0.395}, "spin_in_its_sphere_in_HSE06": {"s": -0.009, "p": 0.101, "d": 0.245, "f": 0.004}, "isotropic_a_MHz": {"HSE06": 49.0, "DD-PBE0": 42.5, "r²SCAN": 52.3, "PBEsol": 20.8}, "core's_part_of_a_in_HSE06_MHz": 6.98, "axial_b_MHz": {"HSE06": 18.7, "DD-PBE0": 18.3, "r²SCAN": 17.6, "PBEsol": 16.9}, "principal_values_in_HSE06_MHz": [86.3, 30.3, 30.3], "axis_of_b_in_HSE06": "-0.58 0.58 0.58"}, {"nucleus": "¹³C", "count": 3, "place_Å": "-1.13 1.13 -1.02", "from_the_nearest_atom_with_the_most_spin_Å": 1.9, "neighbours": "3 C at 1.47 to 1.50 Å and 1 Ag at 1.90 Å", "spin_on_each_atom": {"HSE06": 0.354, "DD-PBE0": 0.346, "r²SCAN": 0.353, "PBEsol": 0.317}, "spin_in_its_sphere_in_HSE06": {"s": 0.016, "p": 0.237}, "isotropic_a_MHz": {"HSE06": 29.0, "DD-PBE0": 25.0, "r²SCAN": 36.8, "PBEsol": 15.4}, "core's_part_of_a_in_HSE06_MHz": -27.1, "axial_b_MHz": {"HSE06": 22.0, "DD-PBE0": 21.5, "r²SCAN": 22.7, "PBEsol": 19.5}, "principal_values_in_HSE06_MHz": [73.0, 7.65, 6.32], "axis_of_b_in_HSE06": "0.56 -0.56 0.62"}, {"nucleus": "¹³C", "count": 6, "place_Å": "-2.74 0.93 -2.67", "from_the_nearest_atom_with_the_most_spin_Å": 3.93, "neighbours": "4 C at 1.52 to 1.55 Å", "spin_on_each_atom": {"HSE06": 0.03, "DD-PBE0": 0.03, "r²SCAN": 0.032, "PBEsol": 0.031}, "spin_in_its_sphere_in_HSE06": {"s": 0.005, "p": 0.018}, "isotropic_a_MHz": {"HSE06": 17.5, "DD-PBE0": 17.3, "r²SCAN": 19.2, "PBEsol": 17.1}, "core's_part_of_a_in_HSE06_MHz": -1.57, "axial_b_MHz": {"HSE06": 1.89, "DD-PBE0": 1.89, "r²SCAN": 1.97, "PBEsol": 1.85}, "principal_values_in_HSE06_MHz": [21.3, 15.6, 15.6], "axis_of_b_in_HSE06": "0.61 -0.49 0.62"}, {"nucleus": "¹³C", "count": 3, "place_Å": "-2.75 2.75 -0.85", "from_the_nearest_atom_with_the_most_spin_Å": 3.98, "neighbours": "4 C at 1.51 to 1.55 Å", "spin_on_each_atom": {"HSE06": 0.022, "DD-PBE0": 0.022, "r²SCAN": 0.023, "PBEsol": 0.022}, "spin_in_its_sphere_in_HSE06": {"s": 0.004, "p": 0.013}, "isotropic_a_MHz": {"HSE06": 12.3, "DD-PBE0": 12.2, "r²SCAN": 13.5, "PBEsol": 11.9}, "core's_part_of_a_in_HSE06_MHz": -1.15, "axial_b_MHz": {"HSE06": 1.41, "DD-PBE0": 1.41, "r²SCAN": 1.48, "PBEsol": 1.41}, "principal_values_in_HSE06_MHz": [15.1, 11.0, 10.8], "axis_of_b_in_HSE06": "0.62 -0.62 0.49"}, {"nucleus": "¹³C", "count": 3, "place_Å": "-1.87 1.87 0.02", "from_the_nearest_atom_with_the_most_spin_Å": 2.64, "neighbours": "4 C at 1.47 to 1.56 Å", "spin_on_each_atom": {"HSE06": -0.007, "DD-PBE0": -0.005, "r²SCAN": -0.008, "PBEsol": 0.0}, "spin_in_its_sphere_in_HSE06": {"s": -0.003, "p": -0.011}, "isotropic_a_MHz": {"HSE06": -8.83, "DD-PBE0": -7.98, "r²SCAN": -8.69, "PBEsol": -5.69}, "core's_part_of_a_in_HSE06_MHz": 1.01, "axial_b_MHz": {"HSE06": 0.39, "DD-PBE0": 0.41, "r²SCAN": 0.43, "PBEsol": 0.45}, "principal_values_in_HSE06_MHz": [-9.55, -8.89, -8.04]}, {"nucleus": "¹³C", "count": 6, "place_Å": "-1.85 0.06 -1.77", "from_the_nearest_atom_with_the_most_spin_Å": 2.56, "neighbours": "4 C at 1.50 to 1.57 Å", "spin_on_each_atom": {"HSE06": 0.005, "DD-PBE0": 0.007, "r²SCAN": 0.003, "PBEsol": 0.013}, "spin_in_its_sphere_in_HSE06": {"s": -0.002, "p": -0.009}, "isotropic_a_MHz": {"HSE06": -7.57, "DD-PBE0": -6.84, "r²SCAN": -7.61, "PBEsol": -4.86}, "core's_part_of_a_in_HSE06_MHz": 0.82, "axial_b_MHz": {"HSE06": 0.56, "DD-PBE0": 0.6, "r²SCAN": 0.59, "PBEsol": 0.69}, "principal_values_in_HSE06_MHz": [-8.65, -7.62, -6.44]}, {"nucleus": "¹³C", "count": 3, "place_Å": "0.85 2.71 -0.85", "from_the_nearest_atom_with_the_most_spin_Å": 2.97, "neighbours": "4 C at 1.54 to 1.56 Å", "spin_on_each_atom": {"HSE06": 0.014, "DD-PBE0": 0.014, "r²SCAN": 0.015, "PBEsol": 0.014}, "spin_in_its_sphere_in_HSE06": {"s": 0.002, "p": 0.009}, "isotropic_a_MHz": {"HSE06": 4.82, "DD-PBE0": 4.64, "r²SCAN": 5.65, "PBEsol": 3.9}, "core's_part_of_a_in_HSE06_MHz": -0.95, "axial_b_MHz": {"HSE06": -0.52, "DD-PBE0": -0.51, "r²SCAN": -0.52, "PBEsol": -0.47}, "principal_values_in_HSE06_MHz": [5.48, 5.21, 3.79], "axis_of_b_in_HSE06": "0.69 -0.21 -0.69"}, {"nucleus": "¹³C", "count": 6, "place_Å": "2.64 -0.86 0.92", "from_the_nearest_atom_with_the_most_spin_Å": 2.93, "neighbours": "4 C at 1.54 to 1.57 Å", "spin_on_each_atom": {"HSE06": 0.009, "DD-PBE0": 0.009, "r²SCAN": 0.01, "PBEsol": 0.009}, "spin_in_its_sphere_in_HSE06": {"s": 0.001, "p": 0.005}, "isotropic_a_MHz": {"HSE06": 4.16, "DD-PBE0": 4.07, "r²SCAN": 4.69, "PBEsol": 3.69}, "core's_part_of_a_in_HSE06_MHz": -0.46, "axial_b_MHz": {"HSE06": 0.63, "DD-PBE0": 0.62, "r²SCAN": 0.64, "PBEsol": 0.58}, "principal_values_in_HSE06_MHz": [5.41, 3.64, 3.43], "axis_of_b_in_HSE06": "0.87 -0.40 -0.30"}], "agreement_between_methods": {"about": "Each is against HSE06. The overlap is 1 − Σ|s − s′|/Σ(|s| + |s′|) over all atoms, and is 1 where their spins are the same. The counts and the mean are over the shells above that have a principal value of 5 MHz or more in HSE06, and the mean is of the changes' sizes, in the principal value whose axis lies nearest to that of HSE06's largest.", "DD-PBE0": {"overlap_of_the_atoms'_spins": 0.99, "shells_with_the_same_sign_of_a": "8 of 8", "same_strongest_shell": true, "mean_change_in_the_largest_principal_value_percent": 5}, "r²SCAN": {"overlap_of_the_atoms'_spins": 0.98, "shells_with_the_same_sign_of_a": "8 of 8", "same_strongest_shell": true, "mean_change_in_the_largest_principal_value_percent": 7}, "PBEsol": {"overlap_of_the_atoms'_spins": 0.94, "shells_with_the_same_sign_of_a": "8 of 8", "same_strongest_shell": true, "mean_change_in_the_largest_principal_value_percent": 19}}, "host_crystal": {"space_group": "Fd-3m", "primitive_cell_Å": ["0.0000 1.7799 -1.7799", "-1.7799 -1.7799 0.0000", "0.0000 1.7799 1.7799"], "supercell_matrix": [[-3, 0, 3], [-3, 0, -3], [-3, -6, -3]], "nearest_image_Å": 10.7}, "run_times": ["a rough start in PBEsol or PBEsol+U, an HSE06 relaxation, and the couplings in HSE06 and then in the three other methods, in VASP (216 atoms): 5,146 s on 16 vCPUs (AMD EPYC).", "a rough start in PBEsol or PBEsol+U and an HSE06 relaxation of the other state, in VASP (216 atoms): 3,694 s on 16 vCPUs (AMD EPYC)."]}